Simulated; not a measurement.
{"series": "added HBr, on bare Si(100), with buckled dimers (p(2×2))", "what_changes": "the coverage", "about": "These values are gathered from the members' own records, and the series may have further members that aren't given here. A pair of members is compared in the methods that have both. The methods disagree on it if two put it in opposite orders, each by more than any stated margin, and it's otherwise too close to tell if one is within that margin. Signs are counted likewise. A percentage is null where the mean size is within the margin. Agreement between methods doesn't show that they're right.", "quantities": [{"quantity": "the mean energy of HBr(g) → HBr(surface, split or whole), in eV", "methods_and_checks": ["r²SCAN+rVV10, on the lowest structures that a search on learned potentials and DFT's relaxations found. A mean or a change counts from the starting surface. RPBE, rev-vdW-DF2 and HSE06 are single points on the r²SCAN+rVV10 structures and lattice, and of those only rev-vdW-DF2 has dispersion. The cell keeps the untreated lattice, so a modified layer can be strained. Energies have no zero-point, thermal or spin–orbit terms, and none is a barrier. Against measurements, r²SCAN+rVV10 overbound atoms on metals by a mean 12% of their bonds (28% for halogens), where RPBE erred by 5%, and its shifts of levels were off by 38%. Both missed our marks. No binding energy was checked on a semiconductor."], "members": [{"member": "0.8 per nm², or 1/8 for each (1×1) cell of the unreconstructed face", "note": "The added atoms lie on the surface, and break none of its back bonds. Still whole: 0 of the 1 HBr.", "r²SCAN+rVV10": -3.0, "RPBE": -2.37, "rev-vdW-DF2": -2.73, "HSE06": -2.82}, {"member": "1.7 per nm², or 1/4 for each (1×1) cell of the unreconstructed face", "note": "The added atoms lie on the surface, and break none of its back bonds. Still whole: 0 of the 2 HBr.", "r²SCAN+rVV10": -3.03, "RPBE": -2.4, "rev-vdW-DF2": -2.76, "HSE06": -2.84}, {"member": "3.4 per nm², or 1/2 for each (1×1) cell of the unreconstructed face", "note": "The added atoms lie on the surface, and break none of its back bonds. Still whole: 0 of the 4 HBr.", "r²SCAN+rVV10": -3.07, "RPBE": -2.44, "rev-vdW-DF2": -2.81, "HSE06": -2.88}, {"member": "5.1 per nm², or 3/4 for each (1×1) cell of the unreconstructed face", "note": "Back bonds broken in the cell: 3. Added atoms that lie beneath a neighbour: 0. Atoms other than H, N, O, S and halogens that lie over 1.2 Å from the starting places that they best match: 1 Si (up to 4.9 Å; 1 lifted by over 1.5 Å, and at most 2.7). Still whole: 0 of the 6 HBr. New bonds among the surface's own atoms: 1 Si–Si.", "r²SCAN+rVV10": -2.35, "RPBE": -1.75, "rev-vdW-DF2": -2.14, "HSE06": -2.13}, {"member": "6.8 per nm², or 1 for each (1×1) cell of the unreconstructed face", "note": "Back bonds broken in the cell: 6. Added atoms that lie beneath a neighbour: 0. Atoms other than H, N, O, S and halogens that lie over 1.2 Å from the starting places that they best match: 2 Si (up to 4.5 Å; 2 lifted by over 1.5 Å, and at most 2.8). Still whole: 0 of the 8 HBr. New bonds among the surface's own atoms: 2 Si–Si.", "r²SCAN+rVV10": -1.97, "RPBE": -1.33, "rev-vdW-DF2": -1.79, "HSE06": -1.71}], "agreement": {"margin": 0.03, "all methods": {"on_each_member's_sign": {"agree": 5, "disagree": 0}, "on_each_pair's_order": {"agree": 9, "disagree": 0, "too_close_to_tell": 1}}, "RPBE against r²SCAN+rVV10": {"on_each_member's_sign": {"agree": 5, "disagree": 0}, "on_each_pair's_order": {"agree": 9, "disagree": 0, "too_close_to_tell": 1}, "mean_difference": 0.626, "mean_absolute_difference_as_percent_of_the_mean_size": 23.3, "mean_absolute_difference_in_changes_between_members_as_percent_of_their_mean_size": 2.8}, "rev-vdW-DF2 against r²SCAN+rVV10": {"on_each_member's_sign": {"agree": 5, "disagree": 0}, "on_each_pair's_order": {"agree": 9, "disagree": 0, "too_close_to_tell": 1}, "mean_difference": 0.238, "mean_absolute_difference_as_percent_of_the_mean_size": 8.9, "mean_absolute_difference_in_changes_between_members_as_percent_of_their_mean_size": 8.3}, "HSE06 against r²SCAN+rVV10": {"on_each_member's_sign": {"agree": 5, "disagree": 0}, "on_each_pair's_order": {"agree": 9, "disagree": 0, "too_close_to_tell": 1}, "mean_difference": 0.208, "mean_absolute_difference_as_percent_of_the_mean_size": 7.7, "mean_absolute_difference_in_changes_between_members_as_percent_of_their_mean_size": 6.6}}}, {"quantity": "the rise of the vacuum level over the slab's inside, in eV", "methods_and_checks": [{"for": ["0.8 per nm², or 1/8 for each (1×1) cell of the unreconstructed face", "1.7 per nm², or 1/4 for each (1×1) cell of the unreconstructed face", "3.4 per nm², or 1/2 for each (1×1) cell of the unreconstructed face"], "about": "r²SCAN+rVV10, on the lowest structures that a search on learned potentials and DFT's relaxations found. A mean or a change counts from the starting surface. RPBE, rev-vdW-DF2 and HSE06 are single points on the r²SCAN+rVV10 structures and lattice, and of those only rev-vdW-DF2 has dispersion. The cell keeps the untreated lattice, so a modified layer can be strained. Energies have no zero-point, thermal or spin–orbit terms, and none is a barrier. Against measurements, r²SCAN+rVV10 overbound atoms on metals by a mean 12% of their bonds (28% for halogens), where RPBE erred by 5%, and its shifts of levels were off by 38%. Both missed our marks. No binding energy was checked on a semiconductor."}, {"for": ["5.1 per nm², or 3/4 for each (1×1) cell of the unreconstructed face", "6.8 per nm², or 1 for each (1×1) cell of the unreconstructed face"], "about": "r²SCAN+rVV10, on the lowest structures that a search on learned potentials and DFT's relaxations found. A mean or a change counts from the starting surface. RPBE, rev-vdW-DF2 and HSE06 are single points on the r²SCAN+rVV10 structures and lattice, and of those only rev-vdW-DF2 has dispersion. The cell keeps the untreated lattice, so a modified layer can be strained. Energies have no zero-point, thermal or spin–orbit terms, and none is a barrier. Against measurements, r²SCAN+rVV10 overbound atoms on metals by a mean 12% of their bonds (28% for halogens), where RPBE erred by 5%, and its shifts of levels were off by 38%. Both missed our marks. No binding energy was checked on a semiconductor. A rebuilt layer's shift of levels depends on the structure that its search ended in, which all the methods share. In 76 such layers a second search moved it by a mean 22% (0.24 eV) in r²SCAN+rVV10, and by up to 2 eV, with a change of sign. It moved 78 plain overlayers' shifts by a mean 4%, and seven of those by 0.05 to 0.5 eV."}], "members": [{"member": "0.8 per nm², or 1/8 for each (1×1) cell of the unreconstructed face", "r²SCAN+rVV10": 0.06, "RPBE": 0.07, "rev-vdW-DF2": 0.08, "HSE06": 0.08}, {"member": "1.7 per nm², or 1/4 for each (1×1) cell of the unreconstructed face", "r²SCAN+rVV10": 0.12, "RPBE": 0.14, "rev-vdW-DF2": 0.14, "HSE06": 0.15}, {"member": "3.4 per nm², or 1/2 for each (1×1) cell of the unreconstructed face", "r²SCAN+rVV10": 0.24, "RPBE": 0.27, "rev-vdW-DF2": 0.28, "HSE06": 0.3}, {"member": "5.1 per nm², or 3/4 for each (1×1) cell of the unreconstructed face", "r²SCAN+rVV10": 0.27, "RPBE": 0.3, "rev-vdW-DF2": 0.31, "HSE06": 0.33}, {"member": "6.8 per nm², or 1 for each (1×1) cell of the unreconstructed face", "r²SCAN+rVV10": 0.4, "RPBE": 0.39, "rev-vdW-DF2": 0.42, "HSE06": 0.47}], "agreement": {"margin": 0.03, "all methods": {"on_each_member's_sign": {"agree": 5, "disagree": 0}, "on_each_pair's_order": {"agree": 9, "disagree": 0, "too_close_to_tell": 1}}, "RPBE against r²SCAN+rVV10": {"on_each_member's_sign": {"agree": 5, "disagree": 0}, "on_each_pair's_order": {"agree": 9, "disagree": 0, "too_close_to_tell": 1}, "mean_difference": 0.016, "mean_absolute_difference_as_percent_of_the_mean_size": 9.2, "mean_absolute_difference_in_changes_between_members_as_percent_of_their_mean_size": 12.0}, "rev-vdW-DF2 against r²SCAN+rVV10": {"on_each_member's_sign": {"agree": 5, "disagree": 0}, "on_each_pair's_order": {"agree": 9, "disagree": 0, "too_close_to_tell": 1}, "mean_difference": 0.028, "mean_absolute_difference_as_percent_of_the_mean_size": 12.8, "mean_absolute_difference_in_changes_between_members_as_percent_of_their_mean_size": 7.2}, "HSE06 against r²SCAN+rVV10": {"on_each_member's_sign": {"agree": 5, "disagree": 0}, "on_each_pair's_order": {"agree": 9, "disagree": 0, "too_close_to_tell": 1}, "mean_difference": 0.048, "mean_absolute_difference_as_percent_of_the_mean_size": 22.0, "mean_absolute_difference_in_changes_between_members_as_percent_of_their_mean_size": 15.7}}}, {"quantity": "the energy to take off SiBr(g), in eV", "methods_and_checks": ["r²SCAN+rVV10. Each value is one local removal from the lowest structure that a search found, with ligands from within 5 Å. What stays behind was only relaxed, so a value is an upper bound, and can jump by several eV between members with the atom that was within reach and how well its hole heals. All the methods share those structures, so their agreement doesn't make such a jump a trend in etching. None has been checked against a measurement. RPBE, rev-vdW-DF2 and HSE06 are single points on the r²SCAN+rVV10 structures and lattice, and of those only rev-vdW-DF2 has dispersion. The cell keeps the untreated lattice, so a modified layer can be strained. Energies have no zero-point, thermal or spin–orbit terms, and none is a barrier."], "members": [{"member": "0.8 per nm², or 1/8 for each (1×1) cell of the unreconstructed face", "note": "Bonds cut: 3 Si–Si and 1 Si–Br. It had none of its 1 ligand, and took 1 from other atoms.", "r²SCAN+rVV10": 5.85, "RPBE": 4.93, "rev-vdW-DF2": 5.43, "HSE06": 5.75}, {"member": "1.7 per nm², or 1/4 for each (1×1) cell of the unreconstructed face", "note": "Bonds cut: 3 Si–Si and 1 Si–Br. It had none of its 1 ligand, and took 1 from other atoms.", "r²SCAN+rVV10": 5.99, "RPBE": 5.0, "rev-vdW-DF2": 5.53, "HSE06": 5.82}, {"member": "3.4 per nm², or 1/2 for each (1×1) cell of the unreconstructed face", "note": "Bonds cut: 3 Si–Si. It had 1 of its 1 ligand already.", "r²SCAN+rVV10": 6.36, "RPBE": 5.29, "rev-vdW-DF2": 5.92, "HSE06": 6.17}], "agreement": {"margin": 0.03, "all methods": {"on_each_member's_sign": {"agree": 3, "disagree": 0}, "on_each_pair's_order": {"agree": 3, "disagree": 0}}, "RPBE against r²SCAN+rVV10": {"on_each_member's_sign": {"agree": 3, "disagree": 0}, "on_each_pair's_order": {"agree": 3, "disagree": 0}, "mean_difference": -0.993, "mean_absolute_difference_as_percent_of_the_mean_size": 16.4, "mean_absolute_difference_in_changes_between_members_as_percent_of_their_mean_size": 29.4}, "rev-vdW-DF2 against r²SCAN+rVV10": {"on_each_member's_sign": {"agree": 3, "disagree": 0}, "on_each_pair's_order": {"agree": 3, "disagree": 0}, "mean_difference": -0.44, "mean_absolute_difference_as_percent_of_the_mean_size": 7.3, "mean_absolute_difference_in_changes_between_members_as_percent_of_their_mean_size": 7.8}, "HSE06 against r²SCAN+rVV10": {"on_each_member's_sign": {"agree": 3, "disagree": 0}, "on_each_pair's_order": {"agree": 3, "disagree": 0}, "mean_difference": -0.153, "mean_absolute_difference_as_percent_of_the_mean_size": 2.5, "mean_absolute_difference_in_changes_between_members_as_percent_of_their_mean_size": 17.6}}}, {"quantity": "the energy to take off SiBr₂(g), in eV", "methods_and_checks": ["r²SCAN+rVV10. Each value is one local removal from the lowest structure that a search found, with ligands from within 5 Å. What stays behind was only relaxed, so a value is an upper bound, and can jump by several eV between members with the atom that was within reach and how well its hole heals. All the methods share those structures, so their agreement doesn't make such a jump a trend in etching. None has been checked against a measurement. RPBE, rev-vdW-DF2 and HSE06 are single points on the r²SCAN+rVV10 structures and lattice, and of those only rev-vdW-DF2 has dispersion. The cell keeps the untreated lattice, so a modified layer can be strained. Energies have no zero-point, thermal or spin–orbit terms, and none is a barrier."], "members": [{"member": "1.7 per nm², or 1/4 for each (1×1) cell of the unreconstructed face", "note": "Bonds cut: 3 Si–Si and 2 Si–Br. It had none of its 2 ligands, and took 2 from other atoms. With the rest in its lowest known form it would be 5.53 eV in r²SCAN+rVV10.", "r²SCAN+rVV10": 5.72, "RPBE": 4.55, "rev-vdW-DF2": 5.24, "HSE06": 5.52}, {"member": "3.4 per nm², or 1/2 for each (1×1) cell of the unreconstructed face", "note": "Bonds cut: 3 Si–Si, 1 Si–H and 2 Si–Br. It had none of its 2 ligands, and took 2 from other atoms.", "r²SCAN+rVV10": 6.11, "RPBE": 4.72, "rev-vdW-DF2": 5.43, "HSE06": 5.7}, {"member": "5.1 per nm², or 3/4 for each (1×1) cell of the unreconstructed face", "note": "Bonds cut: 1 Si–Si and 1 Si–Br. It had 2 of its 2 ligands already.", "r²SCAN+rVV10": 2.05, "RPBE": 0.93, "rev-vdW-DF2": 1.72, "HSE06": 1.5}, {"member": "6.8 per nm², or 1 for each (1×1) cell of the unreconstructed face", "note": "Bonds cut: 2 Si–H, 1 Si–Si and 1 Si–Br. It had 1 of its 2 ligands, and took 1 from other atoms. With the rest in its lowest known form it would be 2.03 eV in r²SCAN+rVV10.", "r²SCAN+rVV10": 3.52, "RPBE": 1.94, "rev-vdW-DF2": 2.97, "HSE06": 2.9}], "agreement": {"margin": 0.03, "all methods": {"on_each_member's_sign": {"agree": 4, "disagree": 0}, "on_each_pair's_order": {"agree": 6, "disagree": 0}}, "RPBE against r²SCAN+rVV10": {"on_each_member's_sign": {"agree": 4, "disagree": 0}, "on_each_pair's_order": {"agree": 6, "disagree": 0}, "mean_difference": -1.31, "mean_absolute_difference_as_percent_of_the_mean_size": 30.2, "mean_absolute_difference_in_changes_between_members_as_percent_of_their_mean_size": 11.1}, "rev-vdW-DF2 against r²SCAN+rVV10": {"on_each_member's_sign": {"agree": 4, "disagree": 0}, "on_each_pair's_order": {"agree": 6, "disagree": 0}, "mean_difference": -0.51, "mean_absolute_difference_as_percent_of_the_mean_size": 11.7, "mean_absolute_difference_in_changes_between_members_as_percent_of_their_mean_size": 7.8}, "HSE06 against r²SCAN+rVV10": {"on_each_member's_sign": {"agree": 4, "disagree": 0}, "on_each_pair's_order": {"agree": 6, "disagree": 0}, "mean_difference": -0.445, "mean_absolute_difference_as_percent_of_the_mean_size": 10.2, "mean_absolute_difference_in_changes_between_members_as_percent_of_their_mean_size": 9.7}}}, {"quantity": "the energy to take off SiBr₄(g), in eV", "methods_and_checks": ["r²SCAN+rVV10. Each value is one local removal from the lowest structure that a search found, with ligands from within 5 Å. What stays behind was only relaxed, so a value is an upper bound, and can jump by several eV between members with the atom that was within reach and how well its hole heals. All the methods share those structures, so their agreement doesn't make such a jump a trend in etching. None has been checked against a measurement. RPBE, rev-vdW-DF2 and HSE06 are single points on the r²SCAN+rVV10 structures and lattice, and of those only rev-vdW-DF2 has dispersion. The cell keeps the untreated lattice, so a modified layer can be strained. Energies have no zero-point, thermal or spin–orbit terms, and none is a barrier."], "members": [{"member": "3.4 per nm², or 1/2 for each (1×1) cell of the unreconstructed face", "note": "Bonds cut: 3 Si–Si, 1 Si–H and 4 Si–Br. It had none of its 4 ligands, and took 4 from other atoms. With the rest in its lowest known form it would be 6.51 eV in r²SCAN+rVV10.", "r²SCAN+rVV10": 7.03, "RPBE": 5.71, "rev-vdW-DF2": 6.72, "HSE06": 6.64}, {"member": "5.1 per nm², or 3/4 for each (1×1) cell of the unreconstructed face", "note": "Bonds cut: 1 Si–Si and 1 Si–Br. It had 3 of its 4 ligands, and took 1 from other atoms.", "r²SCAN+rVV10": 3.14, "RPBE": 1.95, "rev-vdW-DF2": 3.18, "HSE06": 2.54}, {"member": "6.8 per nm², or 1 for each (1×1) cell of the unreconstructed face", "note": "Bonds cut: 2 Si–H, 1 Si–Si and 3 Si–Br. It had 1 of its 4 ligands, and took 3 from other atoms. With the rest in its lowest known form it would be 2.87 eV in r²SCAN+rVV10.", "r²SCAN+rVV10": 3.96, "RPBE": 1.96, "rev-vdW-DF2": 3.86, "HSE06": 3.1}], "agreement": {"margin": 0.03, "all methods": {"on_each_member's_sign": {"agree": 3, "disagree": 0}, "on_each_pair's_order": {"agree": 2, "disagree": 0, "too_close_to_tell": 1}}, "RPBE against r²SCAN+rVV10": {"on_each_member's_sign": {"agree": 3, "disagree": 0}, "on_each_pair's_order": {"agree": 2, "disagree": 0, "too_close_to_tell": 1}, "mean_difference": -1.5, "mean_absolute_difference_as_percent_of_the_mean_size": 31.9, "mean_absolute_difference_in_changes_between_members_as_percent_of_their_mean_size": 20.8}, "rev-vdW-DF2 against r²SCAN+rVV10": {"on_each_member's_sign": {"agree": 3, "disagree": 0}, "on_each_pair's_order": {"agree": 3, "disagree": 0}, "mean_difference": -0.123, "mean_absolute_difference_as_percent_of_the_mean_size": 3.2, "mean_absolute_difference_in_changes_between_members_as_percent_of_their_mean_size": 9.0}, "HSE06 against r²SCAN+rVV10": {"on_each_member's_sign": {"agree": 3, "disagree": 0}, "on_each_pair's_order": {"agree": 3, "disagree": 0}, "mean_difference": -0.617, "mean_absolute_difference_as_percent_of_the_mean_size": 13.1, "mean_absolute_difference_in_changes_between_members_as_percent_of_their_mean_size": 12.1}}}]}